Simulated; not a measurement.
{"formula": "K2AgZnBr5", "space_group": "Cmc2_1", "property": "effective masses", "method": {"name": "r²SCAN+rVV10 without spin–orbit coupling or phonons, as the bare bands' conductivity masses, averaged over each edge's carriers at 300 K", "program": "The DFT code and BoltzTraP2 26.3.1", "known_error": "In our tests against HSE06 with spin–orbit coupling, r²SCAN's mean masses were 8% off for the electrons of 12 semiconductors and 13% off for the holes of nine, which were mostly too light."}, "notes": ["A carrier's mass is the harmonic mean over directions.", "The distance to the next band is the least at one k-point, among the states within 0.1 eV of the edge.", "Values are capped at 50 mₑ. A heavier mass is only rough, and the interpolation's noise can make it far too light.", "Coordinates of k are in the reciprocal axes of the conventional cell.", "The remaining notes are on the crystal's structure and ground state.", "r²SCAN+rVV10 puts Cu's and Ag's filled d levels too high, so such a compound's gap is typically 1 to 2 eV too narrow, and can close."], "caution": "Some of these results are doubtful; see the notes after them.", "values": {"electron_mass_mₑ": 0.39, "electron_masses_by_direction_mₑ": {"along a": 0.25, "along c": 0.42, "along b": 0.71}, "electron_density_of_states_mass_mₑ": 0.41, "effective_density_of_conduction_states_at_300_K_per_cm3": 6.5e+18, "conduction_bottom_at": "Γ", "distance_to_the_next_conduction_band_eV": 0.63, "hole_mass_mₑ": 2.2, "hole_masses_by_direction_mₑ": {"along a": 0.83, "along c": 6.6, "along b": "over 50"}, "hole_density_of_states_mass_mₑ": 4.3, "effective_density_of_valence_states_at_300_K_per_cm3": 2.2e+20, "valence_top_at": "Γ", "distance_to_the_next_valence_band_eV": 0.0}, "structure": {"cell": {"a": 4.133, "b": 19.179, "c": 13.191}, "sites": [["K", "4a", 0, 0.1272, 0], ["K", "4a", 0, 0.1297, 0.3685], ["Ag", "4a", 0, 0.2257, 0.7145], ["Zn", "4a", 0, 0.4329, 0.1133], ["Br", "4a", 0, 0.0433, 0.7103], ["Br", "4a", 0, 0.2992, 0.3479], ["Br", "4a", 0, 0.3124, 0.0596], ["Br", "4a", 0, 0.3644, 0.6847], ["Br", "4a", 0, 0.4951, 0.9559]], "relaxed_in": "r²SCAN+rVV10", "starting_structure": "a calculated one from the Alexandria database"}, "ground_state": {"method": "r²SCAN+rVV10", "program": "dft", "energy_above_hull_meV_per_atom": 24, "magnetic_order": "none"}, "notes_on_the_results": {"notes": ["Holes, whose edge lies at Γ: 0.83 mₑ along a, 6.57 along c and 5200 along b, with a harmonic mean of 2.21. Their density-of-states mass, with all bands and valleys, is 4.28 mₑ. At the edge's own wavevector, the next band lies 0.10 eV lower. Among the states within 0.1 eV of the edge, that vertical distance falls to zero.", "With spin–orbit coupling the valence top is at a point near k = (0, 0.67, 0), so the holes' masses may differ from these."]}, "run_times": {"this_property": ["r²SCAN+rVV10 single point with band energies, 6 runs (18 atoms, 20 k-points): from 17 s (bands at 28 k-points) to 2.6 min (bands at 320 k-points) on 16 vCPUs (Intel Xeon), summing to 6.0 min.", "r²SCAN+rVV10 single point with band energies (18 atoms, 20 k-points, bands at 1 k-point): 20 s on 4 vCPUs (Intel Xeon).", "BoltzTraP2, band interpolation and Boltzmann transport (18 atoms, 6 bands, 247 irreducible k-points): 8 s on 4 vCPUs (AMD EPYC).", "Together these used 98 vCPU-minutes."]}}